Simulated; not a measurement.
{"formula": "Ba7TeSe5", "space_group": "Cmcm", "property": "surface energy and work function", "of": {"face": "(0 1 0)", "terminations": ["half a plane of Ba, with 2 Ba at 0.62 Å and Te at 1.04 Å beneath it as cut", "half a plane of Ba, with 2 Ba at 0.73 Å and 2 Se at 1.43 Å beneath it as cut"]}, "method": {"name": "r²SCAN+rVV10 on a slab", "program": "dft", "known_error": "In our r²SCAN tests on four faces of Fe and Ni, work functions were 0.25 to 1.0 eV too low, and Fe's mean surface energy matched measurement; other magnets' are untested."}, "notes": ["The slab was started in the crystal's magnetic order, and no other was tried at the face.", "The surface stress is rough: in our test on one face of a metal, it went from 0.8 to 1.9 N/m with the mesh and the thickness.", "The cut leaves half of one plane on each side, and a face that ends in a whole plane can have very different values.", "The cut breaks 10.8 Ba–Se (3.24 to 3.32 Å) and 1.5 Ba–Te (3.52 Å) bonds per nm², besides 1.5 Ba–Te (4.38 Å) contacts, for the two new faces together.", "The slab's two sides differ, so its energy and stress are their means, and any pair of numbers is in the order of the terminations.", "The slab is bare and stoichiometric. A learned potential (PET-OMat) chose its cut and starting positions, from which r²SCAN+rVV10 relaxed it, with its middle held. A reconstruction may have been missed, and no other thickness was tried.", "The values leave out spin–orbit coupling.", "The remaining notes are on the crystal's structure and ground state.", "r²SCAN+rVV10 can give a metal moments that are too large, or that the real one lacks, and can choose the wrong order."], "caution": "Some of these results are doubtful; see the notes after them.", "values": {"mean_surface_energy_J_per_m2": 0.8, "work_function_eV": [3.23, 3.04], "mean_tensile_surface_stress_averaged_over_directions_N_per_m": -0.3, "outer_atoms_move_out_from_slab_middle_A": [{"Ba": -0.05}, {"Ba": -0.11}]}, "structure": {"cell": {"a": 4.688, "b": 15.395, "c": 27.68}, "sites": [["Ba", "4c", 0, 0.4659, 0.25], ["Ba", "8f", 0, 0.0897, 0.6051], ["Ba", "8f", 0, 0.1771, 0.1753], ["Ba", "8f", 0, 0.3632, 0.5347], ["Te", "4c", 0, 0.7955, 0.25], ["Se", "4a", 0, 0, 0], ["Se", "8f", 0, 0.273, 0.0734], ["Se", "8f", 0, 0.456, 0.6424]], "relaxed_in": "r²SCAN+rVV10", "starting_structure": "a calculated one from the Alexandria database", "slab": {"atoms": 52, "thickness_A": 15.4, "surface_cell": {"a": 4.69, "b": 27.68, "gamma": 90.0}}}, "ground_state": {"method": "r²SCAN+rVV10", "program": "dft", "energy_above_hull_meV_per_atom": 38, "magnetic_order": "ferromagnetic", "kind_of_order_is_decided_in_this_method": false}, "notes_on_the_results": {"notes": ["Relaxing moves Te atoms by up to 1.3 Å, so the values are of a face that has rearranged, and may no longer end as it was cut.", "Another cut of this face gives 0.8 J/m², as the mean of its two sides.", "Another cut of this face gives 0.84 J/m².", "The remaining notes are on the crystal's structure and ground state.", "The magnetic order is undecided, since a rougher run with opposed spins, which are slight within the atomic spheres, ended near or below parallel spins and wasn't followed up."]}, "run_times": {"this_property": ["The learned potential PET-OMat, first guess at the structure, which DFT may not use (26 atoms): 8 s on 4 vCPUs (Intel Xeon).", "The learned potential PET-OMat, screening and relaxations of candidate slabs, 3 runs (at most 96 atoms): from 63 s (1 face) to 5.3 min (13 faces) on 16 vCPUs, summing to 7.6 min.", "r²SCAN+rVV10 relaxation in a fixed cell, 4 runs (spin-polarised, cell with vacuum): from 2.6 min (26 atoms, 64 k-points, 5 steps) to 7.4 min (52 atoms, 24 k-points, 5 steps) on 16 vCPUs, summing to 21 min.", "r²SCAN+rVV10 relaxation in a fixed cell, 2 runs (spin-polarised, cell with vacuum): 9.4 min (78 atoms, 8 k-points, 5 steps) and 13 min (52 atoms, 16 k-points, 6 steps) on 32 vCPUs (Intel Xeon).", "r²SCAN+rVV10 single point, 10 runs (spin-polarised): from 83 s (26 atoms, 252 k-points) to 9.0 min (52 atoms, 24 k-points, cell with vacuum) on 16 vCPUs, summing to 45 min.", "Together these used 31 vCPU-hours.", "These runs were for 6 cuts of its faces together."]}}